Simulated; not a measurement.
{"formula": "CaZn2MnF8", "space_group": "I-4", "property": "Bader charges", "method": {"name": "r²SCAN+U (U = 1.7 eV on Mn), with Bader's analysis of the density", "program": "our DFT code", "known_error": "In our tests on over 100 crystals, our DFT code's and VASP's mean charges of an element differed by 0.01 e in the median, and by about 0.3 e at most, in perchlorates, where our DFT code's match a calculation with all the electrons."}, "notes": ["A Bader charge is not an oxidation state: in a salt it's usually smaller, and in an alloy it also counts how the atoms share the space.", "Our own script averages the atoms' charges, and gives any maximum of the density on a bond between two like atoms of a non-metal or metalloid to those atoms.", "The remaining notes are on the crystal's structure and ground state.", "In our tests on five chlorides and bromides, the gap in r²SCAN with a U was up to 1.5 eV too narrow. We have tested no fluoride, whose gap may be several eV too narrow.", "r²SCAN+U can choose the wrong magnetic order, or give one to a crystal that really has none."], "caution": "The crystal's structure or ground state is in some doubt; see the notes after the results.", "structure": {"cell": {"a": 5.18, "c": 10.783}, "sites": [["Ca", "2a", 0, 0, 0], ["Zn", "2b", 0, 0, 0.5], ["Zn", "2c", 0, 0.5, 0.25], ["Mn", "2d", 0, 0.5, 0.75], ["F", "8g", 0.1806, 0.2619, 0.5928], ["F", "8g", 0.1931, 0.7624, 0.1627]], "relaxed_in": "r²SCAN+U (U = 1.7 eV on Mn)", "starting_structure": "a calculated one from the Alexandria database"}, "values": {"mean_charges_e": {"Ca": 1.7, "Zn": 1.5, "Mn": 1.69, "F": -0.8}, "mean_basin_volumes_Å3": {"Ca": 10.9, "Zn": 9.5, "Mn": 9.8, "F": 13.1}}, "ground_state": {"method": "r²SCAN+U", "program": "our DFT code", "energy_above_hull_meV_per_atom": 27, "magnetic_order": "ferromagnetic", "kind_of_order_is_decided_in_this_method": false}, "notes_on_the_results": {"notes": ["The remaining notes are on the crystal's structure and ground state.", "The magnetic order is undecided, since the lowest states are too close to rank with confidence.", "The gap depends on the order: in r²SCAN+U and on the same k-points, another state, with opposed spins and no net moment, has a gap that is 0.17 eV wider."]}, "run_times": {"this_property": ["Our DFT code, r²SCAN+U single point with Bader charges (12 atoms, 256 k-points, spin-polarised): 57 s on 4 vCPUs (AMD EPYC)."]}}